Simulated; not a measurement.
{"property": "binding of a point defect to a dislocation", "host": "AlP", "host_structure": "zinc-blende", "dislocation": "30° Shockley partial", "burgers_vector": "1/6⟨112⟩, 2.24 Å long", "line": "⟨110⟩", "glide_plane": "{111}", "core": "Al core", "form": "glide set, with its core atoms paired along the line", "defect": "P in place of Al", "series": ["Substitutes for Al, and its vacancy, at the 30° Shockley partial (Al core) in AlP, by defect", "P in place of Al at the dislocations of AlP, by dislocation"], "definition": "The defect's energy in the perfect crystal less that at its best place found at the core, each over the same cell without it, so that a positive value means attraction. The defect is defined by the atoms added and removed, and may take any shape. The main value has the Fermi level 55% of the way up each method's own gap, which is about as near to the middle as the clean cores stay neutral in HSE06, and on each side the charge that HSE06 makes stable there, among those found. The cores' own bands keep their filling.", "cell": "A periodic cell of 576 atoms, 15.5 Å long along the line, has two straight dislocations of opposite sign, joined by a ribbon of intrinsic stacking fault. Each lies 19 Å from the nearest other, and the cell was strained to cancel its mean stress, except along the line. The two cores are chemically unlike, and can carry opposite charges, which shifts each one's electrostatic potential. One dislocation takes the defect.", "method": "Plane-wave PAW DFT in our DFT code, at 0 K, with no vibrations or spin–orbit coupling. Every run has a cutoff of 330 eV (the middle of its fade, and below the program's default for many elements) and Gaussian smearing of 0.01 eV. r²SCAN relaxed the structures, at its own lattice. The values in HSE06 and a dielectric-dependent r²SCAN hybrid (13.6% exact exchange, which is 1/ε∞ in r²SCAN) are single points on those. Each supercell's energy follows our DFT code's search for lower electronic states, magnetic ones included. The reference is a perfect supercell of 576 atoms with the same length along the line. Forces are under 0.02 eV/Å, at the k-point (¼, ¼, ¼). Charged cells have Kumagai and Oba's correction, with r²SCAN's static permittivity (a mean of 9.5), and the two cells are aligned by the potential at the atoms farthest from the cores. A charge counts only where our own test finds its carriers bound to the defect, and not spread through the cell or along a core. A carrier that only a hybrid's own relaxation would trap is missed.", "search": "At the core the learned potential PET-MAD made 62 relaxations, from unlike sites and from random leaps. At each charge of the main search another learned potential relaxed 42 starts. DFT relaxed 22 structures: the lowest of those and some sites picked for their strain or bonding, and at other charges its own lowest and some with a bond opened. The perfect crystal was searched likewise, with 14 in DFT.", "known_errors": "This kind of calculation missed its small check against measurements. In Si, r²SCAN binds neutral O 44% and neutral B 90% more strongly than measured, and neutral Au 53% more weakly, though measurements average over sites. A weaker check of sites, mostly against images of nitride alloys, passed with 9 of 10: in eight cases in GaN, AlN and diamond (four from one experiment) r²SCAN puts the solute on the observed side of the core, as its size alone would, and in GaN it picks the dislocation that gathers more Al, but not the one that gathers more Mg. Binding energies in other hosts, and the charge levels, are unchecked. In 15 repeats, a cell with 1.8 times the atoms changed r²SCAN's binding by 0.025 eV (3%) on average, and by up to 0.08 eV (20%) for a charged dopant in GaAs. In 5, a longer line changed it by 0.016 eV (1%) on average. In 29 random cases, two searches from different seeds, one twice as wide and neither with exchanges of atoms, gave main values within 0.05 eV in 25. For a vacancy and an interstitial in SiC they differed by 0.6 and 0.7 eV (19 and 66%). In 6 cases the energy at some charge differed by over 0.1 eV, so the other charges and the levels are less sure. On 67 bindings in 14 semiconductors, r²SCAN in VASP differed by 0.024 eV (2%) on average, and at most by 0.18 eV (43%), for Cu in InP. That leaves out five in which VASP ended in another spin state, and those in which it gave no value. In 58 tests of r²SCAN, PBEsol and RPBE on small cells, these settings gave forces within 0.5% of those at 600 eV with the default cores.", "doubts": ["A charged defect's binding here includes the electrostatic potential of a charged line, which depends on the distance to the other core, and in a real crystal on its screening.", "Some of these results are doubtful; see the notes after them."], "charge": {"at_the_core": 2, "in_the_perfect_crystal": 2}, "binding_energy_eV": {"r²SCAN": 2.45, "HSE06": 2.42, "dielectric-dependent r²SCAN hybrid": 2.53}, "agreement": "All find attraction. They span 0.11 eV, or 4% of their mean size.", "by_charge": {"+3": {"r²SCAN at the core": "3 P + 1 Al at 2.21–2.64 Å, 1.0 μB, but not stable while the clean core is neutral, so the core itself may hold these carriers", "r²SCAN in the perfect crystal": "not calculated"}, "+2": {"r²SCAN at the core": "3 P + 1 Al at 2.21–2.64 Å, 0.0 μB", "r²SCAN in the perfect crystal": "4 P at 2.25 Å, 0.0 μB", "binding_eV": {"r²SCAN": 2.45, "HSE06": 2.42}}, "+1": {"r²SCAN at the core": "3 P + 1 Al at 2.20–2.64 Å, 1.0 μB", "r²SCAN in the perfect crystal": "4 P at 2.32–2.35 Å, 1.0 μB", "binding_eV": {"r²SCAN": 2.2, "HSE06": 2.21}}, "0": {"r²SCAN at the core": "2 P + 1 Al at 2.18–2.40 Å, 0.0 μB", "r²SCAN in the perfect crystal": "3 P at 2.23 Å, 0.0 μB", "binding_eV": {"r²SCAN": 2.0, "HSE06": 1.96}}, "−1": {"r²SCAN at the core": "not calculated", "r²SCAN in the perfect crystal": "3 P at 2.31 Å, 1.0 μB, and metastable, as freeing carriers to a band gains 0.06 eV"}, "−2": {"r²SCAN at the core": "changes the other dislocation's bonds, probably by passing carriers to it", "r²SCAN in the perfect crystal": "leaves electrons in a band"}}, "charge_levels": {"about": "Transitions between the charges that count, in eV above the perfect crystal's valence edge, so with no shallow, hydrogen-like ones. HSE06 has only the charges that r²SCAN makes stable, or nearly so, in or near its gap, at the core or in the crystal. The core's are given only within the window in which the clean core stays neutral, as judged by the clean array's bands and by opening a bond to trap two carriers. Here it's narrowed by a deeper trap, which separate runs found by relaxing a guest's charged form without the guest.", "r²SCAN": {"crystal's_gap": 1.92, "in_the_perfect_crystal": {"+2/+1": 0.98, "+1/0": 1.32}, "window": [1.04, 1.85], "at_the_core": {"+2/+1": 1.23, "+1/0": 1.53}, "binding_eV_with_the_Fermi_level_at_the_window's_ends": [2.4, 2.0]}, "HSE06": {"crystal's_gap": 2.28, "in_the_perfect_crystal": {"+2/+1": 1.35, "+1/0": 1.52}, "window": [1.26, 2.28], "at_the_core": {"+2/+1": 1.56, "+1/0": 1.76}, "binding_eV_with_the_Fermi_level_at_the_window's_ends": [2.42, 1.96]}}, "by_place": {"about": "r²SCAN's binding at each unlike place that it relaxed, with the charge 0 there and in the perfect crystal. It leaves out 3 where the defect didn't hold that charge or the other dislocation changed, which may be lower.", "columns": ["x from the core's middle (Å)", "y", "the clean site's volume (% over the crystal's)", "nearest atoms", "binding (eV)"], "rows": [[-0.2, 0.7, 4.0, "2 P + 1 Al at 2.18–2.40 Å", 2.0], [0.4, 0.7, 3.0, "2 P + 1 Al at 2.18–2.38 Å", 1.91], [-0.6, 0.9, 3.0, "2 P + 2 Al at 2.19–2.54 Å", 1.19], [2.0, -2.8, 4.5, "3 P at 2.26–2.33 Å", 0.49], [-0.9, 3.7, -4.9, "4 P at 2.25–2.70 Å", 0.2], [-9.5, -9.2, 0.1, "4 P at 2.37–2.52 Å", -0.03, "between the dislocations"]]}, "structures_in_r²SCAN": {"about": "Of the main states. Atoms are given in Å from the guest, with z along the line, and at the core y normal to {111}. The crystal's nearest neighbours are 2.37 Å apart. A Löwdin charge depends on its basis, and suits only a comparison of the two places.", "clean_core": {"period_ang": 7.75, "in_7.75_ang_of_line": {"rings_of_3_4_5_or_7_atoms": {"5": 3}, "atoms_without_their_four_usual_neighbours": {"Al bonded to 1 Al and 3 P": 2}}, "shortest_and_longest_bonds_ang": {"Al–P": [2.32, 2.46], "Al–Al": [2.59, 2.59]}, "least_and_greatest_bond_angle_deg": [87, 127]}, "at_the_core": {"ang_from_the_core's_middle": 0.6, "side": "the extra half-plane's (compressed)", "clean_site's_Voronoi_volume_percent_over_the_crystal's": 4.0, "clean_site's_neighbours": {"Al": 1, "P": 3}, "electron's_potential_energy_at_the_clean_site_over_the_far_atoms'_eV": 0.92, "nearest_atoms": "3 P + 1 Al at 2.21–2.64 Å", "ang_off_its_site": 0.06, "host_atoms_that_moved_over_0.3_bonds": 0, "Lowdin_charge_e": 0.26, "moment_added_to_the_cell_muB": 0.0, "charge_correction_eV": 0.31, "atoms": ["P 0.00 0.00 0.00", "P -1.95 -0.99 -0.34", "P -0.02 2.14 -0.59", "P 1.81 -0.98 -0.94", "Al 0.05 -0.03 2.64", "Al 3.20 -0.27 0.94", "Al -1.12 3.03 1.36", "Al -3.16 -0.25 1.63", "P 2.08 -1.11 2.83", "Al 2.26 2.92 -0.78", "Al -1.70 -3.42 0.05", "Al -3.07 -0.22 -2.37", "P 0.04 2.22 3.21", "Al -1.09 2.91 -2.60", "Al 1.69 -3.44 -1.41", "P 3.32 2.10 1.13", "P -1.90 -1.04 3.50", "P -3.28 2.11 1.48", "Al 3.07 -0.22 -2.95"]}, "in_the_perfect_crystal": {"nearest_atoms": "4 P at 2.25 Å", "ang_off_its_site": 0.0, "host_atoms_that_moved_over_0.3_bonds": 0, "Lowdin_charge_e": 0.5, "moment_added_to_the_cell_muB": 0.0, "charge_correction_eV": 0.31, "atoms": ["P 0.00 0.00 0.00", "P 0.00 2.25 0.00", "P -2.12 -0.75 0.00", "P 1.06 -0.75 -1.84", "P 1.06 -0.75 1.84", "Al -1.14 3.14 1.98", "Al -3.34 0.03 1.98", "Al -1.15 3.14 -1.98", "Al -3.34 0.03 -1.98", "Al 1.10 -3.21 1.90", "Al 3.39 0.04 -1.90", "Al 3.39 0.04 1.90", "Al 1.10 -3.21 -1.90", "Al -2.19 -3.21 0.00", "Al 2.29 3.14 0.00", "Al -0.05 0.03 3.89", "Al -0.05 0.03 -3.89"]}}, "notes_on_the_results": {"doubts": ["In HSE06 the clean cell would itself take up charge at that Fermi level, so the neutral line isn't the true reference there."]}, "run_times": ["r²SCAN relaxation of the host alone in the dipole's cell, with a search for lower electronic states, in our DFT code (576 atoms): 26 s on one H100.", "a search of a defect's sites and shapes, with the learned potential PET-MAD, 2 runs (576 atoms): 192 to 241 s each on 16 vCPUs (AMD EPYC 9755).", "r²SCAN relaxation of the defect in the dipole's cell, with a search for lower electronic states, in our DFT code, 22 runs (576 atoms): 25 to 52 s each on one H100.", "relaxations with a learned potential, and not DFT, 10 runs (576 atoms): 4 to 10 s each on one shared H100.", "HSE06 single point of the defect in the dipole's cell, with a search for lower electronic states, in our DFT code, 4 runs (576 atoms): 44 to 48 s each on one H100.", "HSE06 single point of the host alone in the dipole's cell, with a search for lower electronic states, in our DFT code (576 atoms): 45 s on one H100.", "r²SCAN relaxation of carriers that the clean core traps, in the dipole's cell, with a search for lower electronic states, in our DFT code, 2 runs (576 atoms): 24 to 43 s each on one H100.", "HSE06 single point of carriers that the clean core traps, in the dipole's cell, with a search for lower electronic states, in our DFT code (576 atoms): 45 s on one H100.", "dielectric-dependent r²SCAN hybrid single point of the defect in the dipole's cell, with a search for lower electronic states, in our DFT code (576 atoms): 65 s on one H100.", "dielectric-dependent r²SCAN hybrid single point of the host alone in the dipole's cell, with a search for lower electronic states, in our DFT code (576 atoms): 65 s on one H100.", "r²SCAN relaxation of the host alone in the perfect supercell, with a search for lower electronic states, in our DFT code (576 atoms): 24 s on one H100.", "r²SCAN relaxation of the defect in the perfect supercell, with a search for lower electronic states, in our DFT code, 14 runs (576 atoms): 25 to 157 s each on one H100.", "HSE06 single point of the defect in the perfect supercell, with a search for lower electronic states, in our DFT code, 4 runs (576 atoms): 45 to 52 s each on one H100.", "HSE06 single point of the host alone in the perfect supercell, with a search for lower electronic states, in our DFT code (576 atoms): 44 s on one H100.", "dielectric-dependent r²SCAN hybrid single point of the defect in the perfect supercell, with a search for lower electronic states, in our DFT code (576 atoms): 65 s on one H100.", "dielectric-dependent r²SCAN hybrid single point of the host alone in the perfect supercell, with a search for lower electronic states, in our DFT code (576 atoms): 68 s on one H100."]}